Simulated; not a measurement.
{"formula": "Mg2FeNbO6", "space_group": "R3", "property": "piezoelectric response", "method": {"name": "r²SCAN+U (U = 2.5 eV on Fe), from the Berry phases and stresses of strained cells, the Born charges and the vibrations at Γ, at 0 K, with those charges from Berry phases, and with the electronic permittivity in HSE06, in its magnetic order", "program": "dft", "known_error": "In our tests of r²SCAN on three crystals like wurtzite, d₃₃ was 2 to 20% from the measured one, and a soft crystal's coefficients, or those whose electrons' and atoms' parts largely cancel, can be much further off; none of those tests was on a magnet."}, "notes": ["The coefficients are the independent ones of one domain, in Voigt's notation, with x along a and y in the plane of a and b. e is for a held strain, and d for a free crystal. Both change sign in the inverted crystal.", "The remaining notes are on the crystal's structure and ground state.", "In our tests on oxides, the gap in r²SCAN with a U missed measured ones by 0.5 eV on average, and was about as often too wide as too narrow.", "r²SCAN+U can choose the wrong magnetic order, or give one to a crystal that really has none."], "caution": "Some of these results are doubtful; see the notes after them.", "values": {"largest_longitudinal_e_C_per_m2": 1.93, "largest_longitudinal_d_pC_per_N": 12.7, "largest_shear_d_pC_per_N": 25.3, "size_of_hydrostatic_d_pC_per_N": 4.6, "largest_longitudinal_g_mV_m_per_N": 59.1, "largest_thickness_coupling_k2_percent": 7.3, "largest_shear_thickness_coupling_k2_percent": 17.6, "largest_clamped_film_e31f_C_per_m2": 1.64, "largest_harvesting_figure_GPa": 13.2, "e_C_per_m2": {"e11": -0.06, "e14": 0.22, "e15": 1.5, "e22": 0.64, "e31": 0.4, "e33": 1.37}, "d_pC_per_N": {"d11": -0.8, "d14": 3.1, "d15": 22.5, "d22": 5.6, "d31": -0.3, "d33": 5.2}, "elastic_constants_GPa": {"C11": 311, "C12": 130, "C13": 99.2, "C33": 274, "C44": 75.3, "C14": 17.2, "C15": 1.4}}, "structure": {"cell": {"a": 5.14, "c": 13.893}, "sites": [["Mg", "3a", 0, 0, 0], ["Mg", "3a", 0, 0, 0.4965], ["Fe", "3a", 0, 0, 0.7126], ["Nb", "3a", 0, 0, 0.2086], ["O", "9b", 0.0366, 0.3481, 0.2705], ["O", "9b", 0.0411, 0.6827, 0.7724]], "relaxed_in": "r²SCAN+U (U = 2.5 eV on Fe)", "starting_structure": "a calculated one from the Alexandria database"}, "ground_state": {"method": "r²SCAN+U", "program": "dft", "energy_above_hull_meV_per_atom": 33, "magnetic_order": "antiferromagnetic"}, "notes_on_the_results": {"notes": ["Those differ slightly, which adds to the error of any difference between the runs, and can by itself fail a check.", "Perturbation theory here doesn't take r²SCAN with spin, so the electronic permittivity, on which k² and g rest in part, is HSE06's. The field's k-mesh was a little too coarse. So HSE06's response is corrected by half of the change that PBEsol+U shows from that mesh to a converged one, since HSE06's electronic permittivity changed by about that share in our tests. Uncorrected, the mean electronic permittivity is 4.37. In our tests HSE06's electronic permittivity was 5% below the measured one in MnO, and 7 to 25% below PBEsol+U's in four oxides.", "The longitudinal e is largest in size along (x, y, z) = (0.00, 0.77, 0.64), at +1.93 C/m². Of that, 0.00 comes from the electrons with the atoms held, and +1.93 from the atoms' shifts.", "A plate's most nearly longitudinal thickness vibration has a coupling k² of up to 7.3%, with the plate's normal along (x, y, z) = (0.00, 0.75, 0.66). Along it, the static permittivity with the cell held is 21.0, and the stiffness against stretching is 255 GPa. A shear thickness vibration's k² is up to 17.6%, with the normal along (x, y, z) = (0.53, 0.85, 0.03). Its motion is along (x, y, z) = (−0.54, 0.32, 0.78), with an e of 1.57 C/m² in size and a stiffness at zero field of 64.5 GPa. The static permittivity along that normal is 20.3.", "In a film that its substrate holds in the plane, the transverse coefficient e₃₁,f, which is the charge on its faces for a stretch in the plane, is up to 1.64 C/m² in size, with the film's normal along (x, y, z) = (−0.63, −0.63, 0.47). With that normal, e₃₁,f is −1.64 C/m² for a stretch along (x, y, z) = (−0.16, 0.69, 0.71), against −0.75 for one across that. Of the −1.64, +0.09 comes from the electrons with the atoms held, and −1.73 from the atoms' shifts. The harvesting figure e₃₁,f²/ε is up to 13.2 GPa, with the normal along (x, y, z) = (−0.62, −0.62, 0.48), where the film's relative permittivity is 23.0.", "In size, the largest longitudinal d is 12.7 pC/N, along (x, y, z) = (0.04, 0.85, 0.53). The largest voltage coefficient g of a plate with electrodes on its faces, which is d over the free crystal's permittivity, both along its normal, is 59.1 mV m/N, along (x, y, z) = (0.04, 0.83, 0.55). The largest shear coefficient of any cut is 25.3 pC/N in size, with the field along (x, y, z) = (0.54, 0.84, 0.00), and the shear in a plane that contains the field. The hydrostatic coefficient, which is the polarisation that an equal pressure on all sides gives, is 4.6 pC/N in size. For a field along the polar axis, in whichever sense gives the larger result, the least of the three principal strain coefficients is −0.3 pC/N. That is no further from zero than its error of 0.8 pC/N, so its sign isn't settled.", "For comparison, the crystal was relaxed again and calculated wholly in PBEsol, with a U of 3.5 eV on Fe. Its volume there is 0.2% smaller. Its gap on the k-mesh is then 2.29 eV. That gives a largest longitudinal e of 1.96 C/m² and d of 14.0 pC/N. That relaxation, and any run in PBEsol with phonons or Berry phases, count in this record's times, but not in its values."]}, "run_times": {"this_property": ["r²SCAN+U finite-difference Γ-point phonons with their ground state (20 atoms, 49 k-points, spin-polarised): 2.3 min on 16 vCPUs (AMD EPYC).", "r²SCAN+U single point with Berry-phase polarisation, 26 runs (20 atoms, 5×5×5 k-mesh, spin-polarised): 10 to 30 s each on 16 vCPUs (AMD EPYC), summing to 9.8 min.", "HSE06 single point (20 atoms, 16 k-points, spin-polarised): 19 s on 16 vCPUs (AMD EPYC).", "HSE06 DFPT permittivity and Born charges with their ground state (20 atoms, 16 k-points, spin-polarised): 13 min on 16 vCPUs (AMD EPYC).", "PBEsol+U single point (20 atoms, 49 k-points, spin-polarised): 12 s on 4 vCPUs (AMD EPYC).", "PBEsol+U single point, 2 runs (20 atoms, 242 k-points, spin-polarised): 13 s each on 16 vCPUs (AMD EPYC).", "PBEsol+U single point with band energies, 6 runs (20 atoms, 242 k-points, spin-polarised): from 12 s (bands at 15 k-points) to 20 s (bands at 52 k-points) on 16 vCPUs (AMD EPYC), summing to 97 s.", "PBEsol+U DFPT permittivity and Born charges with their ground state (20 atoms, 16 k-points, spin-polarised): 43 s on 16 vCPUs (AMD EPYC).", "PBEsol+U DFPT permittivity and Born charges with their ground state (20 atoms, 81 k-points, further k-points of its own for the field's response, spin-polarised): 31 s on 16 vCPUs (AMD EPYC).", "PBEsol+U relaxation (20 atoms, 49 k-points, spin-polarised, 6 steps): 10 s on 16 vCPUs (AMD EPYC).", "PBEsol+U DFPT Γ-point phonons, permittivity and Born charges with their ground state (20 atoms, 81 k-points, further k-points of its own for the field's response, spin-polarised): 87 s on 16 vCPUs (AMD EPYC).", "PBEsol+U single point with Berry-phase polarisation (20 atoms, 5×5×5 k-mesh, spin-polarised): 18 s on 4 vCPUs (AMD EPYC).", "PBEsol+U single point with Berry-phase polarisation, 4 runs (20 atoms, 5×5×5 k-mesh, spin-polarised): 14 to 18 s each on 16 vCPUs (AMD EPYC), summing to 63 s.", "Together these used 8.4 vCPU-hours."]}}